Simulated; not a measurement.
{"material": "amorphous Ge₂₀Te₈₀", "family": "infrared chalcogenide glasses", "design": {"base": "Te", "second": "Ge", "second_percent": 20, "third": null, "third_percent": 0, "fourth": null, "fourth_percent": 0}, "nominal_atomic_percent": {"Ge": 20.0, "Te": 80.0}, "method": "One cell of this glass, which learned potentials quenched from the melt and DFT then relaxed. One cell's values scatter about the glass's. The melts were cooled under a load, which was chosen to bring six trial glasses near their measured densities. So fast a quench leaves more disorder than a real glass has, and the composition may really crystallise or unmix. VASP then calculated the cells in r²SCAN+rVV10 at one k-point, without spin. A cell counts as relaxed if no force is over 0.15 eV/Å. A learned potential proposes how the ions follow a strain or a field, and directions in which it slides are pinned. That can leave one cell's modulus a fifth too high. The moduli are Voigt's averages, an upper bound. Neighbours are counted within 0.4 Å of the sum of their covalent radii but not across four-membered rings, and their means are over the atoms. The mean bond length averages each kind of bond's median. The formation energy is from the elements' crystals and molecules, whose runs had their own cutoff and k-meshes, with no correction. The electrons' responses are plain r²SCAN's. The spectrum is of independent electrons on a finer mesh, with the empty bands raised by HSE06's shift. Tauc's line is fitted where α is 100,000 to 400,000 per cm. The index is at 1550 nm, from that spectrum alone. The index leaves out the defects' absorption, below the Tauc gap or under 0.25 eV in r²SCAN. A nearly gapless cell's index can be a fifth from the others'.", "check_against_measurements": {"summary": "Against measurements on chalcogenide films and glasses, this method's mean error, and its root-mean-square error in a change, were: density 3% low and 4% (32 cases, and 1 with no value); Young's modulus 14% low and 20% (32 cases); index 7% high and 11% (18 cases); dielectric constant κ 4% high and 24% (8 cases, and 2 with no value); Tauc gap 22% low and 29% (27 cases). Over amorphous materials of all sorts, they were 1% high and 2% for 50 bond lengths, and 1% high and 13% for 53 coordination numbers. Between like materials the Tauc gap did no better than predicting no change. There were too few cases to judge dielectric constant κ. No formation energy or thermal conductivity was compared.", "properties": {"density": {"bar": "met", "least_change_taken_as_resolved": "10%"}, "Young's modulus": {"bar": "missed, with an error in a change of 20%, against a bar of 13% and 44% for predicting no change", "least_change_taken_as_resolved": "22%"}, "refractive index": {"bar": "missed, with an error in a change of 11%, against a bar of 3.5% and 22% for predicting no change", "least_change_taken_as_resolved": "13%"}, "mean bond length": {"bar": "missed, with an error in a change of 2.7% among films, against a bar of 2% and 22% for predicting no change", "least_change_taken_as_resolved": "4%"}, "mean coordination number": {"bar": "missed, with an error in a change of 13% (15% among films), against a bar of 10% and 69% for predicting no change", "least_change_taken_as_resolved": "17%"}}, "failed": {"Tauc gap, between like materials": "an error in a change of 29%, against a bar of 9% and 24% for predicting no change"}}, "atoms_in_the_cell": {"Ge": 20, "Te": 80}, "density_g_per_cm3": 5.367, "youngs_modulus_gpa": 16.826, "mean_coordination": 2.54, "mean_bond_length_angstrom": 2.705, "formation_energy_ev_per_atom": 0.074, "bulk_modulus_gpa": 13.358, "shear_modulus_gpa": 6.521, "failures": [], "structure_from_the_learned_potential": {"cubic_cell_side_angstrom": 15.194, "positions_angstrom": {"Ge": [[0.857, 10.482, 11.76], [13.842, 12.655, 14.164], [6.17, 4.556, 13.199], [4.399, 7.244, 11.752], [8.378, 0.748, 10.603], [1.689, 0.971, 9.545], [8.627, 2.288, 4.055], [6.648, 12.48, 11.335], [2.613, 9.16, 8.813], [6.852, 4.695, 9.319], [10.484, 11.294, 13.753], [9.486, 2.843, 7.353], [7.967, 12.921, 7.831], [0.931, 5.498, 2.207], [14.264, 13.802, 1.17], [4.964, 7.265, 6.915], [6.242, 2.461, 1.035], [12.357, 5.919, 0.871], [13.673, 2.545, 1.838], [3.123, 0.683, 5.703]], "Te": [[13.509, 10.351, 11.215], [4.616, 11.519, 12.735], [6.324, 6.262, 0.023], [9.211, 0.298, 2.432], [1.682, 7.955, 12.207], [14.909, 3.778, 3.816], [8.662, 5.415, 7.58], [9.927, 11.382, 5.183], [5.531, 6.049, 4.712], [14.584, 11.691, 2.672], [1.612, 11.454, 9.459], [4.929, 9.248, 10.067], [14.755, 5.439, 15.084], [0.166, 2.243, 15.06], [3.286, 14.804, 11.019], [11.076, 7.023, 14.065], [11.403, 1.021, 13.567], [4.369, 13.576, 5.868], [8.303, 10.481, 10.873], [0.04, 14.469, 8.384], [13.053, 11.897, 7.591], [4.384, 5.507, 8.773], [7.596, 4.158, 2.501], [7.169, 1.818, 6.171], [3.449, 12.174, 3.416], [9.713, 14.748, 8.655], [12.232, 7.893, 8.241], [3.189, 4.519, 5.032], [10.175, 2.459, 11.566], [11.456, 10.288, 1.921], [3.646, 2.648, 0.89], [10.86, 6.252, 10.058], [4.143, 8.195, 2.715], [13.906, 1.047, 6.741], [7.86, 8.527, 4.695], [0.721, 8.728, 0.414], [9.196, 8.679, 1.303], [3.569, 5.77, 1.328], [7.459, 12.867, 5.267], [5.695, 13.214, 9.03], [10.598, 12.726, 0.702], [5.307, 13.252, 14.898], [12.813, 14.198, 12.174], [9.724, 6.389, 4.501], [12.291, 7.249, 3.224], [14.365, 4.092, 9.307], [8.441, 9.694, 13.936], [2.878, 2.369, 7.695], [11.737, 13.489, 5.753], [0.985, 7.217, 9.468], [1.333, 14.928, 0.58], [12.815, 0.22, 2.674], [0.64, 12.769, 4.951], [10.505, 12.451, 11.439], [7.026, 8.761, 7.397], [0.543, 6.814, 6.362], [7.541, 5.961, 11.517], [0.561, 2.629, 11.233], [9.498, 10.796, 8.055], [13.129, 5.793, 6.693], [0.924, 0.331, 4.317], [0.201, 7.932, 3.046], [5.86, 11.606, 1.883], [7.412, 14.576, 12.675], [6.484, 0.094, 2.116], [12.749, 5.837, 12.109], [7.58, 2.543, 14.001], [6.34, 2.132, 9.68], [12.326, 2.238, 8.78], [11.344, 3.554, 1.219], [12.866, 10.083, 13.929], [3.525, 1.456, 13.272], [3.754, 4.084, 12.292], [2.977, 10.242, 1.058], [4.635, 2.274, 4.206], [10.867, 3.122, 5.051], [5.298, 8.581, 13.932], [3.011, 8.928, 6.272], [1.191, 12.427, 13.523], [14.29, 9.857, 6.231]]}}, "structure_relaxed_by_dft": {"cubic_cell_side_angstrom": 15.337, "positions_angstrom": {"Ge": [[0.865, 10.521, 11.994], [13.949, 12.871, 14.417], [6.336, 4.619, 13.465], [4.667, 7.204, 11.987], [8.425, 0.715, 10.594], [1.853, 0.834, 9.665], [8.859, 2.213, 4.247], [6.701, 12.499, 11.216], [2.809, 9.168, 9.068], [6.901, 4.764, 9.454], [10.663, 11.512, 13.561], [9.448, 2.866, 7.679], [7.828, 13.117, 7.63], [0.467, 6.029, 2.522], [14.651, 14.157, 1.214], [5.137, 7.287, 7.02], [6.468, 2.286, 1.115], [12.057, 6.069, 0.972], [13.749, 2.795, 1.9], [3.315, 0.603, 5.496]], "Te": [[13.728, 9.842, 11.402], [4.815, 11.394, 12.708], [6.394, 6.206, 0.2], [9.534, 0.18, 2.715], [1.938, 8.079, 12.505], [14.857, 4.056, 3.932], [8.646, 5.485, 7.688], [10.181, 11.303, 4.903], [5.406, 6.148, 4.643], [15.212, 12.173, 2.909], [1.828, 11.476, 9.755], [5.209, 9.132, 10.18], [14.595, 5.948, 0.155], [15.295, 2.992, 15.14], [3.744, 15.172, 11.208], [10.907, 7.092, 14.187], [11.258, 0.844, 13.787], [4.222, 13.416, 5.533], [8.622, 10.787, 10.693], [0.122, 14.375, 8.794], [13.163, 11.756, 7.618], [4.452, 5.46, 8.8], [7.819, 4.018, 2.562], [7.312, 1.778, 6.304], [3.159, 11.946, 2.648], [9.622, 14.837, 8.572], [12.294, 7.868, 8.478], [3.275, 4.396, 5.183], [10.294, 2.296, 11.645], [11.259, 10.736, 1.734], [3.861, 1.942, 1.549], [10.982, 6.171, 10.22], [3.923, 8.0, 2.713], [14.037, 0.693, 7.049], [7.834, 8.602, 4.592], [15.305, 9.42, 1.195], [9.22, 8.966, 0.987], [2.904, 5.801, 1.473], [6.992, 13.237, 5.155], [5.568, 12.944, 8.918], [10.52, 13.052, 0.347], [5.354, 13.179, 14.834], [13.041, 14.494, 12.426], [9.723, 6.469, 4.562], [11.98, 7.46, 3.257], [14.683, 4.073, 9.283], [8.601, 9.907, 13.638], [3.074, 2.086, 7.685], [11.968, 13.342, 5.701], [1.083, 7.361, 9.913], [1.022, 0.201, 15.197], [13.166, 0.359, 2.709], [0.677, 13.509, 5.291], [10.808, 12.712, 11.275], [7.177, 8.982, 7.274], [0.568, 6.781, 6.549], [7.661, 5.99, 11.672], [0.776, 2.648, 11.228], [9.503, 11.071, 7.616], [13.272, 5.866, 6.796], [1.245, 0.727, 3.999], [0.126, 8.269, 3.929], [5.767, 11.496, 1.652], [7.404, 14.605, 12.582], [6.847, 15.275, 2.141], [12.541, 5.503, 12.442], [7.627, 2.465, 14.126], [6.42, 2.187, 9.721], [12.72, 2.152, 8.965], [11.324, 3.61, 1.399], [13.003, 10.268, 14.064], [3.615, 1.5, 13.416], [3.902, 4.146, 12.538], [2.654, 9.887, 0.73], [4.946, 2.346, 4.211], [10.992, 3.063, 5.417], [5.564, 8.548, 14.159], [3.112, 8.924, 6.513], [1.105, 12.652, 13.515], [0.024, 10.731, 6.313]]}}, "run_times": ["melt and quench on a learned NEP in LAMMPS, and an anneal on PET-MAD-S 1.6, 6 runs (100 atoms): 1,069 to 1,105 s each on 4 vCPUs (AMD EPYC).", "r²SCAN+rVV10 relaxation in VASP, 6 runs (100 atoms): 1,199 to 2,163 s each on 16 vCPUs (AMD EPYC, Intel Xeon).", "r²SCAN response to a field in VASP, with no result, 3 runs: 84 to 145 s each on 16 vCPUs (Intel Xeon).", "r²SCAN+rVV10 elastic constants in VASP, 6 runs (100 atoms): 1,219 to 1,689 s each on 16 vCPUs (AMD EPYC, Intel Xeon).", "HSE06 levels in VASP, 4 runs (100 atoms): 248 to 299 s each on 16 vCPUs (AMD EPYC, Intel Xeon).", "r²SCAN optical spectrum in VASP, 4 runs (100 atoms): 468 to 819 s each on 16 vCPUs (AMD EPYC, Intel Xeon).", "r²SCAN response to a field in VASP (100 atoms): 2,135 s on 16 vCPUs (Intel Xeon).", "r²SCAN+rVV10 force constants in VASP (100 atoms): 508 s on 16 vCPUs (Intel Xeon)."]}